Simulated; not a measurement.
{"formula": "LaCuSi", "space_group": "P-6m2", "property": "band gap", "method": {"name": "HSE06, without phonons or spin–orbit coupling", "program": "dft", "known_error": "In our tests HSE06 closed several narrow gaps, of up to 0.3 eV, and an optical one of 0.75 eV. A zero can also be false where the real crystal has a lower symmetry."}, "structure": {"cell": {"a": 4.173, "c": 4.263}, "sites": [["La", "1a", 0, 0, 0], ["Cu", "1d", "1/3", "2/3", 0.5], ["Si", "1f", "2/3", "1/3", 0.5]], "relaxed_in": "r²SCAN", "starting_structure": "a calculated one from the Materials Project"}, "values": {"band_gap_eV": 0.0}, "ground_state": {"method": "r²SCAN", "program": "dft", "energy_above_hull_meV_per_atom": 12, "band_gap_eV": 0.0, "magnetic_order": "none"}, "notes_on_the_results": {"notes": ["The remaining notes are on the crystal's structure and ground state.", "The crystal lies 12 meV per atom above another structure of this formula, a measured one (COD 1542213) in space group P6_3/mmc."]}, "run_times": {"this_property": ["HSE06 single point with band energies (3 atoms, 7×7×7 k-mesh, bands at 7 k-points): 18 s on 16 vCPUs (AMD EPYC)."]}}